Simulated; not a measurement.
{"formula": "Ba2PdRuO6", "space_group": "I4/m", "property": "plasma frequency and Fermi velocity", "method": {"name": "r²SCAN", "program": "The DFT code and BoltzTraP2 26.3.1", "known_error": "In our tests on 28 metals, its plasma frequencies missed the measured ones by 13% in the median and were mostly too high, most of all in the magnets Fe and FeSn, at 1.7 and 2.6 times the measured."}, "notes": ["BoltzTraP2 interpolated the bands from 553 irreducible k-points. The sums over the Fermi surface are at 300 K, without spin–orbit coupling. The plasma frequency is Drude's, unscreened. All electrons are taken to have one mean free path λ, which isn't calculated. Correlations that make electrons heavier are left out.", "These are the figures of the magnetic order that is given, and can change much with that order.", "The remaining notes are on the crystal's structure and ground state.", "Without a U, r²SCAN can turn an insulating oxide or halide with moments into a metal.", "r²SCAN can give a metal moments that are too large, or that the real one lacks, and can choose the wrong order."], "caution": "The crystal's structure or ground state is in some doubt; see the notes after the results.", "values": {"plasma_frequency_eV": 1.82, "rms_fermi_velocity_1e5_m_per_s": 2.42, "resistivity_times_mean_free_path_1e-16_ohm_m2": 36.4, "lowest_plasma_frequency_eV": 0.39, "highest_plasma_frequency_eV": 2.21, "resistivity_times_mean_free_path_along_best_axis_1e-16_ohm_m2": 24.6, "resistivity_times_mean_free_path_along_worst_axis_1e-16_ohm_m2": 742}, "structure": {"cell": {"a": 5.444, "c": 9.431}, "sites": [["Ba", "4d", 0, 0.5, 0.25], ["Pd", "2a", 0, 0, 0], ["Ru", "2b", 0, 0, 0.5], ["O", "4e", 0, 0, 0.2963], ["O", "8h", 0.1997, 0.3091, 0]], "relaxed_in": "r²SCAN", "starting_structure": "a calculated one from the Alexandria database"}, "ground_state": {"method": "r²SCAN", "program": "dft", "energy_above_hull_meV_per_atom": 66, "magnetic_order": "antiferromagnetic"}, "notes_on_the_results": {"notes": ["The plasma frequency is 2.21 eV in the ab plane and 0.39 along c, with a root mean square of 1.82. On their own k-mesh, these sums have 0.30 states per eV and atom at the Fermi level.", "The resistivity times λ is 24.6 × 10⁻¹⁶ Ω m² in the ab plane and 742 along c, with a harmonic mean of 36.4.", "The remaining notes are on the crystal's structure and ground state.", "The ground state leaves out spin–orbit coupling, which is strong on Ru, and can change or remove the moments, and with them the order and any gap."]}, "run_times": {"this_property": ["r²SCAN single point with band energies, 5 runs (20 atoms, 432 k-points, spin-polarised): from 26 s (bands at 88 k-points) to 2.1 min (bands at 320 k-points) on 16 vCPUs, summing to 6.8 min.", "BoltzTraP2, band interpolation and Boltzmann transport, 3 runs (20 atoms, 12 bands): from 3 s (88 irreducible k-points) to 4 s (553 irreducible k-points) on 4 vCPUs (Intel Xeon), summing to 10 s.", "Together these used 1.8 vCPU-hours."]}}